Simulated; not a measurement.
{"formula": "Mg2Ru5SnSi2", "space_group": "P4/mbm", "property": "Mössbauer parameters", "of": {"nucleus": "119Sn"}, "method": {"name": "r²SCAN", "program": "dft", "known_error": "In our tests its isomer shifts missed 27 measured ones by 0.12 mm/s on average, and its splittings were typically a quarter off, and too large for tin(II)."}, "notes": ["The parameters are for atoms at rest. Velocities are for the γ ray of 23.87 keV. The splitting has the sign of eQVzz, for the excited level's tabulated quadrupole moment Q of −132 mb (Stone, IAEA, INDC(NDS)-0833, 2021).", "The hyperfine field rests on the calculated magnetic order, leaves out its orbital and dipolar parts, and isn't given as a value. At Sb in Pd₂MnSb it was 15% too large (Phys. Rev. C 13, OSTI 7362589).", "The isomer shift is against CaSnO₃ or SnO₂, from the density at the nucleus by a straight line that is fitted to the measured shifts of 27 sites. How well it ranks similar crystals hasn't been tested.", "Spin–orbit coupling is left out, which can move the gradients at and beside Sn. In our tests it moved some heavy elements' by next to nothing, and Bi's in Bi₂Se₃ by over half.", "The gradients are those of the magnetic state, whose order, uneven filling of the orbitals or slight distortion can give a site a gradient or an asymmetry that the structure's symmetry forbids.", "The remaining notes are on the crystal's structure and ground state.", "The magnetic orders were compared without spin–orbit coupling, which is strong on Ru, and can change which is lowest."], "caution": "The crystal's structure or ground state is in some doubt; see the notes after the results.", "structure": {"cell": {"a": 9.79, "c": 3.188}, "sites": [["Mg", "4g", 0.1708, 0.6708, 0], ["Ru", "2c", 0, 0.5, 0.5], ["Ru", "8j", 0.0748, 0.2063, 0.5], ["Sn", "2a", 0, 0, 0], ["Si", "4g", 0.3727, 0.8727, 0]], "relaxed_in": "r²SCAN", "starting_structure": "a calculated one from the Alexandria database"}, "values": {"sites": {"Sn": {"isomer_shift_mm_per_s": 1.43, "quadrupole_splitting_mm_per_s": -0.8, "Vzz_1e21_V_per_m2": 9.66, "asymmetry": 0, "Vzz_axis": "along c", "contact_hyperfine_field_T": null}}}, "ground_state": {"method": "r²SCAN", "program": "dft", "energy_above_hull_meV_per_atom": 75, "magnetic_order": "ferromagnetic", "kind_of_order_is_decided_in_this_method": false}, "notes_on_the_results": {"notes": ["At Sn the calculation gives a contact hyperfine field of −2.5 T, counted as positive along the crystal's net spin moment.", "By Löwdin's projections, Sn's valence shell holds 1.26 s and 2.82 p electrons, of which the p orbital along the axis of Vzz holds 0.82 electrons, and the two across it 1.00 each on average. These counts move charge from anions to cations, so they compare only between sites with like neighbours, and to about 0.03 electron. In our tests an imbalance of under 0.2 electron followed the gradient poorly. In a few test crystals an s electron was worth about +3.6 mm/s of shift, and a p electron −0.4.", "The remaining notes are on the crystal's structure and ground state.", "The magnetic order is undecided, since the lowest states are too close to rank with confidence. DFT often gives a metal weak moments that the real one lacks, so this one's may not be real."]}, "run_times": {"this_property": ["r²SCAN single point with electric field gradients, 2 runs (20 atoms, spin-polarised): 44 s (288 k-points) and 54 s (600 k-points) on 16 vCPUs (Intel Xeon).", "r²SCAN single point (20 atoms, 288 k-points, spin-polarised): 49 s on 16 vCPUs (Intel Xeon).", "Together these used 39 vCPU-minutes."]}}